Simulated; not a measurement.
{"formula": "SrNiPdO4", "space_group": "Imma", "property": "orbital make-up of the electronic states", "method": {"name": "r²SCAN+U (U = 2.4 eV on Ni), with Löwdin's projections of the states", "program": "our DFT code", "known_error": "In our tests on eleven compounds of Cr to Ni, VASP's U, which acts on other orbitals than our DFT code's, gave the d states 1 to 9 points more of the valence edge, in one made the lowest empty state another band's, and moved the d states' centre up by up to 0.4 eV and the anion's p down by up to 0.6 in the five where those were compared, while another choice of orbitals often changes a share by 10 to 60% of itself."}, "notes": ["Our DFT code projects the states on free atoms' orbitals, made orthogonal by Löwdin's method, and our own script averages over energy, so counts and shares are approximate.", "A shell's centre is the mean energy of the middle 80% of its filled states, over all its element's atoms, and its marks are the means around their 10% and 90% points. Its count includes its share of the bonds, so a formally empty shell has one too.", "What a shell has below the lowest energy that is counted, as in the 2s bands of N, O and F, is left out, so its count can be short.", "Energies are from the valence-band top, and states are counted down to −12 eV. A shell may have gaps between its marks, so its centre is a mean and needn't be a level. Weight in a distant band can pull a mark far out, and the centre too.", "The U lowers the filled states of the shell that it acts on and raises the empty ones, so these figures depend on its size.", "The shares of the highest filled and the lowest empty state are means over any states that are degenerate with them. Those within 0.3 eV can differ, since a flatter band nearby can outweigh that state.", "The rest of the states lies in shells that aren't named, such as most elements' outer s, or in no orbital, as between the atoms. Most metals' empty p shells aren't projected on, so their neighbours' counts and shares take in part of that weight.", "The empty d shell of Sr is projected on for the shares, and not for the counts.", "The d shell of Sr is wide enough to take in part of the neighbours' states, so its weight in the filled states can be too high.", "The remaining notes are on the crystal's structure and ground state.", "In our tests on oxides of divalent Mn or Ni, the gap in r²SCAN with a U was mostly too narrow, by up to 1.8 eV.", "r²SCAN+U can choose the wrong magnetic order, or give one to a crystal that really has none."], "caution": "The crystal's structure or ground state is in some doubt; see the notes after the results.", "values": {"filled_shells": {"Ni 3d": {"electrons_per_atom": 8.2, "centre_eV": -3.3, "lower_mark_eV": -5.6, "upper_mark_eV": -1.6}, "Pd 4d": {"electrons_per_atom": 7.9, "centre_eV": -4.41, "lower_mark_eV": -6.7, "upper_mark_eV": -1.6}, "O 2p": {"electrons_per_atom": 5.0, "centre_eV": -3.43, "lower_mark_eV": -6.2, "upper_mark_eV": -1.3}}, "shares_within_0.3_eV_of_the_valence_band_top_percent": {"O 2p": 72, "Ni 3d": 19, "Pd 4d": 7, "Sr 4d": 1, "the rest": 2}, "shares_within_0.3_eV_of_the_conduction_band_bottom_percent": {"Pd 4d": 43, "O 2p": 40, "Sr 4d": 5, "Ni 3d": 1, "the rest": 10}, "shares_of_the_highest_filled_state_percent": {"O 2p": 73, "Ni 3d": 17, "Pd 4d": 8, "Sr 4d": 1, "the rest": 1}, "shares_of_the_lowest_empty_state_percent": {"Pd 4d": 42, "O 2p": 30, "Sr 4d": 7, "the rest": 21}, "other_spins_edge_below_the_valence_band_top_eV": 1.03, "other_spins_edge_above_the_conduction_band_bottom_eV": 0.05, "top_and_bottom_have_opposite_spins": false}, "structure": {"cell": {"a": 6.095, "b": 6.147, "c": 9.713}, "sites": [["Sr", "4e", 0, 0.25, 0.6364], ["Ni", "4c", 0.25, 0.25, 0.25], ["Pd", "4a", 0, 0, 0], ["O", "8h", 0, 0.0273, 0.208], ["O", "8i", 0.213, 0.25, 0.0241]], "relaxed_in": "r²SCAN+U (U = 2.4 eV on Ni)", "starting_structure": "a calculated one from the Alexandria database"}, "ground_state": {"method": "r²SCAN+U", "program": "our DFT code", "energy_above_hull_meV_per_atom": 102, "magnetic_order": "ferromagnetic", "kind_of_order_is_decided_in_this_method": false}, "notes_on_the_results": {"notes": ["The remaining notes are on the crystal's structure and ground state.", "The magnetic order is undecided, since the lowest states are too close to rank with confidence.", "The gap depends on the order: in r²SCAN+U and on the same k-points, another state, with opposed spins and no net moment, has a gap that is 0.13 eV wider."]}, "run_times": {"this_property": ["Our DFT code, r²SCAN+U single point with density of states, 2 runs (14 atoms, 6×6×6 k-mesh, 12×12×12 k-mesh for the density of states, spin-polarised): 52 to 61 s each on 16 vCPUs (AMD EPYC).", "Of these, the runs added for the analysis of the shells (methods run: r²SCAN+U) used 14 vCPU-minutes.", "Of these, the runs added for the analysis of the band edges (methods run: r²SCAN+U) used 16 vCPU-minutes.", "A calculation may also rest on runs that weren't added for it."]}}